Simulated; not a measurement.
{"formula": "FePd3", "space_group": "Pmmn", "property": "electric field gradients and quadrupole couplings", "method": {"name": "r²SCAN", "program": "our DFT code", "known_error": "In our tests on 74 crystals, none a known magnet or with a U, 83 quadrupole couplings lay typically 10% from the measured ones, but small ones can be far off, and in four salts with nearly degenerate d orbitals Fe's Mössbauer splittings were mostly 1.6 to 3 times too large."}, "notes": ["The gradients are for atoms at rest. Vzz is the tensor's principal value of largest size. A coupling is the size of eQVzz/h, for the isotope's tabulated quadrupole moment Q (Stone, IAEA, INDC(NDS)-0833, 2021). A site's number counts its element's sites in the structure's order.", "The gradients are those of the magnetic state, whose order, uneven filling of the orbitals or slight distortion can give a site a gradient or an asymmetry that the structure's symmetry forbids. Where it makes a site's atoms differ, the largest is given. An NQR line leaves out the hyperfine field of that order, which would split it.", "The remaining notes are on the crystal's structure and ground state.", "r²SCAN puts the magnetic metals Cr, Fe and Co too low in energy beside many of their compounds, so one that has been made can seem unstable, most of all where that element is among its competing phases.", "r²SCAN can give a metal moments that are too large, or that the real one lacks, and can choose the wrong order."], "caution": "Some of these results are doubtful; see the notes after them.", "values": {"sites": {"Fe": {"Vzz_1e21_V_per_m2": -1.45, "asymmetry": 0.88}, "Pd1": {"Vzz_1e21_V_per_m2": 2.55, "asymmetry": 0.96, "Vzz_axis": "along b (towards a neighbouring Fe)", "isotope": "105Pd", "quadrupole_coupling_size_MHz": 40.8, "highest_NQR_line_MHz": 10.9}, "Pd2": {"Vzz_1e21_V_per_m2": -1.36, "asymmetry": 0.12, "Vzz_axis": "at 45° to its shortest bond (to Pd)", "isotope": "105Pd", "quadrupole_coupling_size_MHz": 21.8, "highest_NQR_line_MHz": 6.51}}}, "structure": {"origin_choice": 2, "cell": {"a": 4.412, "b": 5.508, "c": 4.734}, "sites": [["Fe", "2a", 0.25, 0.25, 0.1709], ["Pd", "2b", 0.25, 0.75, 0.1633], ["Pd", "4e", 0.25, 0.001, 0.6715]], "relaxed_in": "r²SCAN", "starting_structure": "a calculated one from the Alexandria database"}, "ground_state": {"method": "r²SCAN", "program": "our DFT code", "energy_above_hull_meV_per_atom": 12, "magnetic_order": "ferromagnetic"}, "notes_on_the_results": {"notes": ["By Löwdin's projections, Pd1's d orbitals hold 9.38 electrons, and dxy + dx²−y² − (dxz + dyz)/2 − dz² is +0.01, with z along the axis of Vzz; Pd2's d orbitals hold 9.37 electrons, and dxy + dx²−y² − (dxz + dyz)/2 − dz² is −0.02, with z along the axis of Vzz. These counts move charge from anions to cations, so they compare only between sites with like neighbours, and to about 0.03 electron. A positive imbalance makes Vzz more positive, but uneven p orbitals, which aren't counted, often outweigh it.", "The gradient at Pd1 and Pd2 is what is left of large parts that cancel. In our repeats of gradients over 0.3 × 10²¹ V/m² that passed our other checks, our DFT code's and VASP's sizes differed by over a quarter at 3 of 36 sites of Pd and 12 of 55 of Pt.", "At Fe, a coarser mesh of k-points may change the gradient by up to a quarter, or by 0.04 × 10²¹ V/m² where it is small.", "Where the asymmetry is near 1, Vzz's sign and axis say little.", "The remaining notes are on the crystal's structure and ground state.", "Another structure of this formula, one from the Materials Project in space group Pm-3m, lies 10 meV per atom below the crystal."]}, "run_times": {"this_property": ["Our DFT code, r²SCAN single point with electric field gradients, 2 runs (8 atoms, spin-polarised): 70 s (1,600 k-points) and 2.2 min (3,432 k-points) on 16 vCPUs (AMD EPYC).", "Our DFT code, r²SCAN single point (8 atoms, 784 k-points, spin-polarised): 49 s on 16 vCPUs (AMD EPYC).", "Together these used 67 vCPU-minutes."]}}